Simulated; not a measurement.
{"material": "amorphous B₆₅Si₂₄Al₁₁ oxide", "family": "silicate glasses and oxynitrides", "design": {"base": "B", "second": "Al", "second_percent": 11, "third": "Si", "third_percent": 24, "fourth": null, "fourth_percent": 0, "nitrogen": 0}, "nominal_atomic_percent": {"Al": 4.2, "B": 24.81, "O": 61.83, "Si": 9.16}, "method": "One cell of this glass, which learned potentials quenched from the melt and DFT then relaxed. One cell's values scatter about the glass's. Springs kept the hot anions from pairing. So fast a quench leaves more disorder than a real glass has, and the composition may really crystallise or unmix. VASP then calculated the cells in r²SCAN+rVV10 at one k-point, without spin. A cell counts as relaxed if no force is over 0.15 eV/Å. A learned potential proposes how the ions follow a strain or a field, and directions in which it slides are pinned. That can leave one cell's modulus a fifth too high. The moduli are Voigt's averages, an upper bound. Neighbours are counted within 1.32 times the cation's usual distance to its three nearest anions, and their means are over the cations. The mean bond length averages each kind of bond's median. The formation energy is from the elements' crystals and molecules, whose runs had their own cutoff and k-meshes, with no correction. The electrons' responses are plain r²SCAN's. The spectrum is of independent electrons on a finer mesh, with the empty bands raised by HSE06's shift. Tauc's line is fitted where α is 30,000 to 200,000 per cm, and no gap is given where it ends well below the cells' lowest transitions. The index is at 633 nm, from ε∞ in a finite field, with that spectrum's dispersion.", "check_against_measurements": {"summary": "Against measurements on dense films and bulk glasses of oxides and oxynitrides, this method's mean error, and its root-mean-square error in a change, were: density 1% low and 5% (45 cases); Young's modulus 18% low and 21% (29 cases); index 1% high and 3% (34 cases); dielectric constant κ 3% low and 37% (76 cases); Tauc gap 13% low and 23% (31 cases, and 1 with no value). Over amorphous materials of all sorts, they were 1% high and 2% for 50 bond lengths, and 1% high and 13% for 53 coordination numbers. No formation energy or thermal conductivity was compared.", "properties": {"density": {"bar": "met", "least_change_taken_as_resolved": "12%"}, "Young's modulus": {"bar": "missed, with an error in a change of 21% (23% among films), against a bar of 11% and 64% for predicting no change", "least_change_taken_as_resolved": "26%"}, "refractive index": {"bar": "missed, with an error in a change of 4.1% among films, against a bar of 3.5% and 19% for predicting no change", "least_change_taken_as_resolved": "7%"}, "dielectric constant κ": {"bar": "missed, with an error in a change of 37% (45% among films), against a bar of 15% and 90% for predicting no change", "least_change_taken_as_resolved": "57%"}, "Tauc gap": {"bar": "missed, with an error in a change of 23%, against a bar of 9% and 39% for predicting no change", "least_change_taken_as_resolved": "26%"}, "mean bond length": {"bar": "missed, with an error in a change of 2.7% among films, against a bar of 2% and 22% for predicting no change", "least_change_taken_as_resolved": "4%"}, "mean coordination number": {"bar": "missed, with an error in a change of 13% (15% among films), against a bar of 10% and 69% for predicting no change", "least_change_taken_as_resolved": "17%"}}}, "atoms_in_the_cell": {"Al": 4, "B": 24, "O": 60, "Si": 9}, "density_g_per_cm3": 2.048, "youngs_modulus_gpa": 32.21, "mean_coordination": 3.405, "mean_bond_length_angstrom": 1.493, "formation_energy_ev_per_atom": -2.676, "bulk_modulus_gpa": 19.13, "shear_modulus_gpa": 13.207, "failures": [], "structure_from_the_learned_potential": {"cubic_cell_side_angstrom": 10.86, "positions_angstrom": {"Al": [[0.635, 4.892, 1.352], [8.218, 2.445, 1.804], [10.267, 4.554, 4.41], [6.126, 10.652, 1.545]], "B": [[0.593, 2.555, 5.628], [8.63, 7.667, 8.451], [8.267, 6.273, 3.798], [7.221, 4.063, 3.955], [5.829, 1.094, 5.968], [4.428, 10.112, 5.517], [3.062, 7.027, 4.579], [3.689, 4.647, 7.278], [8.889, 4.44, 10.68], [8.043, 0.186, 10.842], [7.404, 2.211, 7.33], [9.104, 1.357, 8.787], [1.66, 8.538, 0.46], [3.468, 8.246, 6.703], [9.468, 9.714, 1.514], [5.091, 2.769, 7.488], [10.131, 5.061, 9.386], [4.289, 1.186, 1.798], [10.666, 8.359, 9.662], [10.373, 10.33, 3.837], [10.736, 0.971, 1.788], [8.857, 9.988, 5.716], [3.732, 0.607, 10.223], [1.96, 7.172, 2.278]], "O": [[7.496, 6.573, 2.731], [7.462, 8.321, 8.712], [4.505, 0.448, 0.537], [4.723, 5.32, 6.664], [8.363, 4.935, 4.238], [5.089, 8.334, 9.78], [0.713, 10.222, 4.393], [0.234, 5.184, 8.497], [6.404, 9.095, 2.3], [2.433, 5.125, 7.194], [8.886, 7.192, 4.586], [3.136, 8.262, 8.021], [2.752, 1.533, 10.236], [8.819, 7.137, 7.217], [3.967, 10.646, 9.156], [1.565, 1.696, 5.139], [10.413, 2.876, 4.846], [2.627, 8.942, 10.475], [7.158, 7.508, 0.343], [4.305, 6.472, 4.335], [8.804, 4.658, 9.302], [6.388, 2.922, 7.927], [5.195, 0.794, 2.667], [6.046, 4.485, 4.511], [3.215, 10.492, 5.021], [6.585, 6.802, 5.699], [0.26, 9.213, 8.714], [0.819, 3.1, 6.876], [4.552, 9.002, 6.294], [8.687, 2.183, 7.783], [10.395, 0.867, 8.753], [7.786, 9.171, 5.893], [7.137, 1.434, 6.222], [1.799, 6.165, 1.415], [3.316, 2.107, 1.871], [4.809, 1.825, 6.534], [9.166, 10.337, 4.414], [9.888, 1.951, 1.913], [10.331, 10.475, 2.382], [1.395, 3.499, 0.66], [8.176, 3.763, 0.662], [2.738, 7.544, 5.814], [1.927, 8.469, 1.797], [10.226, 5.062, 10.841], [10.596, 4.914, 2.792], [9.586, 7.551, 9.426], [9.239, 10.297, 0.324], [1.097, 0.91, 1.267], [0.137, 5.375, 5.782], [7.402, 2.985, 3.229], [5.56, 10.83, 5.291], [8.966, 8.587, 2.019], [9.655, 10.296, 6.757], [8.194, 1.022, 9.734], [4.044, 3.514, 7.957], [7.506, 0.913, 1.184], [6.848, 10.077, 10.676], [0.396, 8.234, 0.02], [1.375, 10.686, 6.952], [2.12, 7.048, 3.634]], "Si": [[2.102, 2.119, 0.768], [3.713, 9.036, 9.311], [0.015, 10.512, 7.802], [0.863, 4.718, 7.049], [7.975, 7.572, 5.899], [7.447, 7.964, 1.875], [6.644, 8.555, 10.079], [5.407, 5.771, 5.289], [1.748, 0.138, 5.399]]}}, "structure_relaxed_by_dft": {"cubic_cell_side_angstrom": 10.862, "positions_angstrom": {"Al": [[0.623, 4.892, 1.346], [8.221, 2.439, 1.8], [10.257, 4.551, 4.405], [6.121, 10.67, 1.526]], "B": [[0.587, 2.552, 5.617], [8.644, 7.662, 8.455], [8.276, 6.278, 3.797], [7.229, 4.065, 3.952], [5.852, 1.073, 5.962], [4.434, 10.111, 5.515], [3.062, 7.03, 4.59], [3.682, 4.632, 7.28], [8.874, 4.451, 10.678], [8.044, 0.182, 10.822], [7.42, 2.217, 7.325], [9.122, 1.368, 8.774], [1.66, 8.562, 0.486], [3.452, 8.251, 6.722], [9.469, 9.702, 1.499], [5.094, 2.753, 7.487], [10.116, 5.084, 9.387], [4.288, 1.193, 1.83], [10.67, 8.382, 9.677], [10.381, 10.326, 3.83], [10.729, 0.959, 1.774], [8.865, 10.003, 5.726], [3.747, 0.598, 10.241], [1.945, 7.172, 2.293]], "O": [[7.488, 6.58, 2.742], [7.481, 8.327, 8.72], [4.512, 0.44, 0.56], [4.712, 5.298, 6.649], [8.374, 4.939, 4.238], [5.086, 8.315, 9.774], [0.726, 10.212, 4.375], [0.219, 5.177, 8.497], [6.401, 9.112, 2.286], [2.425, 5.117, 7.214], [8.887, 7.199, 4.59], [3.113, 8.266, 8.04], [2.772, 1.536, 10.245], [8.824, 7.13, 7.22], [3.981, 10.639, 9.172], [1.557, 1.689, 5.127], [10.404, 2.875, 4.835], [2.64, 8.95, 10.506], [7.153, 7.502, 0.341], [4.317, 6.497, 4.345], [8.775, 4.717, 9.304], [6.394, 2.919, 7.924], [5.219, 0.818, 2.68], [6.059, 4.5, 4.51], [3.224, 10.489, 5.006], [6.587, 6.805, 5.725], [0.253, 9.238, 8.728], [0.811, 3.095, 6.87], [4.532, 9.017, 6.324], [8.705, 2.212, 7.78], [10.424, 0.897, 8.747], [7.798, 9.173, 5.9], [7.161, 1.426, 6.219], [1.772, 6.176, 1.412], [3.285, 2.084, 1.895], [4.826, 1.796, 6.538], [9.181, 10.353, 4.421], [9.886, 1.941, 1.916], [10.327, 10.469, 2.372], [1.396, 3.5, 0.667], [8.175, 3.753, 0.653], [2.733, 7.54, 5.827], [1.926, 8.478, 1.825], [10.222, 5.059, 10.843], [10.584, 4.918, 2.787], [9.609, 7.549, 9.427], [9.238, 10.284, 0.307], [1.083, 0.896, 1.229], [0.137, 5.366, 5.775], [7.413, 2.985, 3.228], [5.58, 10.811, 5.282], [8.965, 8.574, 2.007], [9.649, 10.327, 6.774], [8.201, 1.005, 9.701], [4.04, 3.494, 7.951], [7.511, 0.916, 1.162], [6.841, 10.076, 10.662], [0.39, 8.279, 0.045], [1.381, 10.675, 6.937], [2.117, 7.022, 3.644]], "Si": [[2.096, 2.112, 0.767], [3.71, 9.031, 9.327], [0.025, 10.529, 7.803], [0.857, 4.715, 7.051], [7.98, 7.576, 5.904], [7.438, 7.966, 1.875], [6.641, 8.55, 10.076], [5.412, 5.779, 5.295], [1.756, 0.13, 5.384]]}}, "run_times": ["melt and quench on the learned potential PET-MAD-S 1.6 (with VASP's single points, to correct its pressure), 6 runs (97 to 102 atoms): 4,112 to 6,960 s each on 4 vCPUs (AMD EPYC, Intel Xeon).", "r²SCAN+rVV10 relaxation in VASP, 6 runs (97 to 102 atoms): 311 to 731 s each on 16 vCPUs (AMD EPYC, Intel Xeon).", "r²SCAN response to a field in VASP, 4 runs (97 atoms): 1,112 to 1,665 s each on 16 vCPUs (AMD EPYC, Intel Xeon).", "r²SCAN response to a field in VASP (again, by damped steps, as the Born charges had missed their sum rule), 4 runs (97 atoms): 1,707 to 2,122 s each on 16 vCPUs (AMD EPYC).", "r²SCAN+rVV10 force constants in VASP, 4 runs (97 atoms): 498 to 729 s each on 16 vCPUs (AMD EPYC, Intel Xeon).", "r²SCAN+rVV10 elastic constants in VASP, 5 runs (97 atoms): 807 to 1,381 s each on 16 vCPUs (AMD EPYC, Intel Xeon).", "HSE06 levels in VASP, 4 runs (97 atoms): 94 to 146 s each on 16 vCPUs (AMD EPYC, Intel Xeon).", "r²SCAN optical spectrum in VASP, 4 runs (97 atoms): 239 to 523 s each on 16 vCPUs (AMD EPYC, Intel Xeon).", "r²SCAN+rVV10 elastic constants in VASP, with no result: 906 s on 16 vCPUs (AMD EPYC)."]}